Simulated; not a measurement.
{"formula": "Sr2PdRhO6", "space_group": "C2/m", "property": "magnetocrystalline anisotropy and orbital moments", "method": {"name": "r²SCAN with spin–orbit coupling, by second variation with a local stand-in for r²SCAN's exchange–correlation kernel in the spins' response", "program": "dft", "known_error": "Our tests hardly cover such a crystal, and so don't give its error."}, "notes": ["Orbital moments are means over a site's atoms, within atomic spheres, in second variation, and positive where parallel to the atom's spin.", "With 4d and 5d ions we have set three insulators against measurements, whose sizes are uncertain by a factor of two or three. For SrRu₂O₆ and NaOsO₃ r²SCAN gave the measured easy axis, but a smaller size, by up to about five times, or fifteen with canting left out. For (NH₄)₂ReF₆, with rubidium standing in for its ammonium, it gave about twice the size that a powder's susceptibility suggests, and the other sign.", "The finest k-mesh has 600 points, with 139 empty bands and a smearing of 0.05 eV.", "The anisotropy is for 0 K, and includes the dipolar energy. We haven't tested the orbital moments against measurements.", "An element's sites are numbered as they come in the structure.", "The remaining notes are on the crystal's structure and ground state.", "r²SCAN can choose the wrong magnetic order, or give one to a crystal that really has none."], "caution": "Some of these results are doubtful; see the notes after them.", "values": {"anisotropy_constant_MJ_per_m3": 1.19, "anisotropy_energy_meV_per_magnetic_atom": 0.91, "easy_axis": "[0.51 −0.01 1]", "hard_axis": "[−0.98 −0.19 1]", "direction_is_clear_of_the_known_error": null, "orbital_moments_μB": {"spins along [0.51 −0.01 1]": {"Rh": 0.034, "O2": 0.006}, "spins along [−0.03 1 0.04]": {"Rh": 0.068, "O2": 0.005}}}, "structure": {"cell": {"a": 9.678, "b": 5.467, "c": 5.669, "beta": 124.97}, "sites": [["Sr", "4i", 0.2497, 0, 0.7454], ["Pd", "2a", 0, 0, 0], ["Rh", "2d", 0, 0.5, 0.5], ["O", "4i", 0.2509, 0, 0.1692], ["O", "8j", 0.0485, 0.2502, 0.306]], "relaxed_in": "r²SCAN", "starting_structure": "a calculated one from the Alexandria database"}, "ground_state": {"method": "r²SCAN", "program": "dft", "energy_above_hull_meV_per_atom": 39, "magnetic_order": "antiferromagnetic"}, "notes_on_the_results": {"notes": ["In the calculated order, spins are opposed in all of the Rh–Rh pairs at 5.47 Å and in half at 5.56 Å. The real crystal's pattern can be another.", "These values may be far off, even in sign, since it is an insulator whose Rh has 3 of one spin's d orbitals, and 2 of the other's, over 80% full.", "Spin–orbit coupling is added to the collinear state by second variation. In r²SCAN the spin moments within atomic spheres are Rh ±0.61, O2 ±0.12 μB. Without spin–orbit coupling, and on a rough k-mesh, the gap is about 0.3 eV.", "The easiest direction comes out as [0.51 −0.01 1]. Spins along [−0.03 1 0.04] cost 0.91 meV per magnetic atom more, and along [−0.98 −0.19 1], the hardest, 1.13. The barrier between the first two is K = 1.19 MJ/m³, to within about 0.01 from the k-points and their smearing. The order has less symmetry than the crystal, and this is for the domain whose spins are reversed by the shortest step along [1 −1 0] and kept by that along [110].", "In meV per magnetic atom, the energy along [−0.03 1 0.04] less that along [0.51 −0.01 1] is made of +0.92 from spin–orbit coupling in second variation and +0.00 from the dipolar fields of every atom's moment, an anion's too (without a sample's shape). Half the change in each element's spin–orbit energy is Sr −0.03, Pd −0.22, Rh +1.11, O +0.02. That splits what two elements cause together equally between them, and would add up to the first part if second order were exact.", "The DFT code's own check of how the spins respond is poor here, so second variation may be far off a self-consistent result.", "The remaining notes are on the crystal's structure and ground state.", "Without a U, the gap in r²SCAN of a compound with moments on an open d shell can be several times too narrow.", "The ground state leaves out spin–orbit coupling, which is strong on Rh, and can change or remove the moments, and with them the order and any gap."]}, "run_times": {"this_property": ["r²SCAN single point with force-theorem magnetic anisotropy, 2 runs (20 atoms, 75 k-points, spin-polarised): 65 s and 10 min (600-point k-mesh for the non-self-consistent bands) on 16 vCPUs (AMD EPYC).", "pymatgen, Ewald sums of magnetic dipoles: 2 s on 4 vCPUs (AMD EPYC).", "Together these used 3.0 vCPU-hours."]}}